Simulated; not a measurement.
{"formula": "NdCo3P2", "space_group": "Pmmn", "property": "magnetic ground state among collinear orders", "method": {"name": "r²SCAN", "program": "our DFT code", "known_error": "On metals of V to Ni other than oxides and halides in our tests, it told rightly whether a magnet has a net moment or is an antiferromagnet in 82 of 96, made strong magnets' net moments 14% too large on average, and gave moments to 13 of 22 that have no magnetic order. Its competing phases and elements may have used any of our builds. Put on one zero, their energies agreed within 0.13 meV per atom in nine of ten, but about one magnetic run in fifty ended in another state."}, "notes": ["The moments are spins alone, and a site's is that within a sphere whose radius is about 0.4 of its atom's shortest bond.", "A label such as Co1 counts that element's sites, in the structure's order.", "The polarisation is averaged over about 0.1 eV.", "Moments that are too large can reverse the polarisation's sign, as they do in iron.", "Nd is calculated as trivalent, with its 4f electrons held in the core, so their moment and levels are left out. Its PAW file is pslibrary's, regenerated with an added f projector that was set by agreement with VASP.", "r²SCAN puts the magnetic metals Cr, Fe and Co too low in energy beside many of their compounds, so one that has been made can seem unstable, most of all where that element is among its competing phases.", "In our tests r²SCAN made most magnetic metals' net moments too large, a few by over half. A weak moment can be several times too large, and even a large one may not be real."], "caution": "Some of these results are doubtful; see the notes after them.", "values": {"magnetic_order_without_4f_moments": "ferrimagnetic", "kind_of_order_is_decided_in_this_method": true, "net_moment_without_4f_moments_μB_per_formula_unit": 1.26, "magnetisation_without_4f_moments_T": 0.18, "site_moments_without_4f_moments_μB": {"Co1": 0.2, "Co2": 1.53, "Co3": -1.0, "Co4": 1.02, "Co5": 0.55, "Co6": 0.08}, "spin_polarisation_at_fermi_level_percent_without_4f_moments": 35, "list_of_orders": [{"order": "the ground state's order (spins opposed in none of the Co4–Co4 pairs at 2.44 Å, none of the Co4–Co5 pairs at 2.75 Å, none of the Co5–Co5 pairs at 2.77 Å, all of the Co3–Co5 pairs at 4.01 Å, none of the Co4–Co5 pairs at 4.02 Å and all of the Co2–Co3 pairs at 5.52 Å)", "energy_meV_per_magnetic_atom": 0}, {"order": "spins opposed in none of the Co4–Co4 pairs at 2.44 Å, none of the Co4–Co5 pairs at 2.75 Å, none of the Co5–Co5 pairs at 2.77 Å, all of the Co3–Co5 pairs at 4.01 Å, none of the Co4–Co5 pairs at 4.02 Å and none of the Co2–Co3 pairs at 5.52 Å", "energy_meV_per_magnetic_atom": 9.4}, {"order": "spins opposed in none of the Co4–Co4 pairs at 2.44 Å, none of the Co4–Co5 pairs at 2.75 Å, all of the Co5–Co5 pairs at 2.77 Å, 2/3 of the Co3–Co5 pairs at 4.01 Å, all of the Co4–Co5 pairs at 4.02 Å and all of the Co2–Co3 pairs at 5.52 Å", "energy_meV_per_magnetic_atom": 14.6}, {"order": "spins opposed in all of the Co4–Co4 pairs at 2.44 Å, half of the Co4–Co5 pairs at 2.75 Å, half of the Co5–Co5 pairs at 2.77 Å and all of the Co4–Co5 pairs at 4.02 Å (0.6 to 1.6 μB on only 5/6 of the Co)", "energy_meV_per_magnetic_atom": 45}]}, "structure": {"origin_choice": 2, "cell": {"a": 3.771, "b": 10.556, "c": 12.36}, "sites": [["Nd", "2a", 0.25, 0.25, 0.0184], ["Nd", "4e", 0.25, 0.0648, 0.2935], ["Co", "2a", 0.25, 0.25, 0.4861], ["Co", "2b", 0.25, 0.75, 0.3496], ["Co", "2b", 0.25, 0.75, 0.7963], ["Co", "4e", 0.25, 0.1345, 0.7856], ["Co", "4e", 0.25, 0.5476, 0.071], ["Co", "4e", 0.25, 0.5836, 0.5042], ["P", "2b", 0.25, 0.75, 0.1634], ["P", "2b", 0.25, 0.75, 0.6142], ["P", "4e", 0.25, 0.0979, 0.6019], ["P", "4e", 0.25, 0.5528, 0.8878]], "relaxed_in": "r²SCAN", "starting_structure": "a calculated one from the Materials Project"}, "ground_state": {"method": "r²SCAN", "program": "our DFT code", "energy_above_hull_meV_per_atom": 28}, "notes_on_the_results": {"notes": ["By their coarse meshes of k-points, the list's energies can be several meV off.", "Spins are parallel out to 3.77 Å, and opposed in all of the Co3–Co5 pairs at 4.01 Å and in none of the Co4–Co5 pairs at 4.02 Å. That leaves out the Co atoms with smaller moments.", "This is the lowest state found from 76 collinear starts. The list's distances and energies, per magnetic atom, are from rougher runs with fewer k-points, on the structure relaxed from parallel spins. Some spins of a parallel start turned over by themselves, so there is no relaxed parallel state to compare with. The list leaves out further states, from +18.4 up. The atoms that count as magnetic here are 2/3 of the Co."]}}